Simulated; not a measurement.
{"fragment": "CH3C(C)OH", "formula": "C3H4O", "face": "Ir(100)", "about": "Part of a network of reactions for the thermal atomic layer deposition of Ir on itself. The slab was cut from the crystal at rev-vdW-DF2's lattice (a = 3.859 Å), and is 7.7 Å thick, with its lowest 60% of atoms held. In rev-vdW-DF2 its surface energy is 22% above that of the lowest face that was tried, (111). In rev-vdW-DF2's tests of this slab with Cl, CO and an adatom, a finer k-mesh than the energies' moved an energy of adsorption by up to 0.009 eV (0.5%), a wider cell (where the site was the same) by 0.02 eV (0.9%), and more held layers by 0.06 eV (3.3%), where the percentages are of those energies' mean size. This face is as it was cut. A real clean Ir(100) takes on a denser, nearly hexagonal top layer, which many adsorbates undo, and which wasn't calculated.", "method": "Plane-wave PAW DFT. rev-vdW-DF2 made the structures and vibrations, from starts that learned potentials proposed, and r²SCAN+rVV10, optB88-vdW and RPBE are single points on those structures. optB88-vdW is close kin to rev-vdW-DF2, so their agreement shows little, and RPBE has no dispersion, so it binds large fragments too weakly. A star marks what is adsorbed. Each fragment is alone in its cell on a clean face, where a film that grows is crowded and rough. Energies are electronic, with no zero-point energy unless they say so. The slab is Ir80, with its lowest 48 atoms held, in a cell of 1.19 nm² by 25 Å, with a dipole correction. Its k-mesh is 2×2 shifted for structures and 3×3 shifted for energies, which are extrapolated from a Gaussian smearing of 0.2 eV. Each energy had a search for lower electronic states. rev-vdW-DF2's also tested for a magnet, and the other methods have spin only where it found one. Free molecules and solids were relaxed in rev-vdW-DF2 too, in cells and meshes of their own, and each method has one cutoff for them and the slab. Atoms count as bonded within 1.22 times the sum of their covalent radii plus 0.1 Å, and hollows of different stacking aren't told apart. Wavenumbers are with the slab held still, so by the reduced mass the stretch of a bond to one of its atoms is too low, by up to about half where that atom is much the lighter.", "search": "The learned potential PET-MAD relaxed 112 starts, which were made by docking it at random sites. It then tried 64 changes to the lowest. Another learned potential relaxed 144 more starts. DFT relaxed 4 of the proposed structures.", "known_errors": ["Against 9 binding energies of H, O and small molecules on Ru, Rh and Ir, derived from measurements, the mean absolute error was 0.33 eV (29% of the mean size) in rev-vdW-DF2, 0.49 (43%) in r²SCAN+rVV10, 0.33 (29%) in optB88-vdW and 0.29 (25%) in RPBE. In rev-vdW-DF2, all of them were too strong. RPBE's error is mostly that of NH₃ and two alkanes, which it binds too weakly or not at all. In rev-vdW-DF2, 7 differences between them of over 0.2 eV (0.61 on average) were 25% off, and 100% had the right sign. So rev-vdW-DF2 missed our pass mark (0.2 eV and 25%, with differences under 50% off and 85% right in sign). Trends between faces are barely tested. No measured case had a halogen, a precursor or a large ligand, or was on Mo or a compound.", "A random 75 early fragments were searched again, about three times as hard and from another seed. In rev-vdW-DF2 that found a state over 0.1 eV lower (3% of a mean formation energy) in 6 of them, by at most 0.8 eV. The larger ones among them had had about 50 to 65 starts on PET-MAD, where later ones have 112."], "formation_energy_eV": {"reaction": "3 CH4(g) + H2O(g) → CH3C(C)OH* + 5 H2(g)", "rev-vdW-DF2": 1.94, "r²SCAN+rVV10": 2.13, "optB88-vdW": 2.01, "RPBE": 3.19, "range": "1.25 eV, 54% of their mean size (0.19 eV without RPBE)", "signs": "agree"}, "in_rev-vdW-DF2": {"bonded": "C to 4 Ir", "bonds_to_the_slab_Å": {"C1–Ir(s)": [2.17, 2.18, 2.19, 2.19]}, "own_bonds_Å": {"C1–C2": 1.43, "C2–C3": 1.48, "C3–H4": 1.1, "C3–H5": 1.1, "C3–H6": 1.1, "C2–O7": 1.31, "O7–H8": 1.01}, "bader_charge_e": -0.1, "bader_charges_e": {"C1": -0.45, "C2": 0.67, "C3": 0.03, "H4": 0.06, "H5": 0.07, "H6": 0.05, "O7": -1.06, "H8": 0.54}, "work_function_eV": {"clean": 5.81, "with_it": 5.09}, "d_band_centre_of_the_bonded_atoms_when_clean_eV": -2.02, "largest_move_of_a_slab_atom_Å": 0.05, "wavenumbers_cm-1": "45 64 72 104 229 248 341 476 522 585 769 891 982 994 1171 1333 1341 1383 1413 1443 2940 2958 3003 3048", "poses_and_their_eV_above_it_on_the_structures_mesh": [["C to 4 Ir", 0.0], ["C to 3 Ir; C to 1 Ir; O to 1 Ir", 0.37]], "structure_Å": "C1 0.00 0.00 1.08; C2 -0.06 0.02 2.51; C3 0.76 -0.83 3.40; H4 1.04 -1.77 2.89; H5 1.70 -0.29 3.64; H6 0.23 -1.03 4.34; O7 -0.85 0.86 3.12; H8 -1.34 1.39 2.41; Ir(s) -1.36 -1.35 0.05; Ir(s) -1.35 1.36 0.02; Ir(s) 1.35 -1.34 0.03; Ir(s) 1.37 1.37 0.05"}, "run_times": ["a search for a fragment's poses with the learned potential PET-MAD (88 atoms): 879 s on 16 vCPUs (Intel Xeon).", "relaxations with a learned potential, and not DFT (88 atoms): 29 s on one shared H100.", "rev-vdW-DF2 relaxation of a slab, 5 runs (80 to 88 atoms): 58 to 379 s each on 16 vCPUs (AMD EPYC, Intel Xeon).", "rev-vdW-DF2 single point on a slab, with a search for lower electronic states, 3 runs (80 to 88 atoms): 29 to 641 s each on 16 vCPUs (AMD EPYC).", "r²SCAN+rVV10 single point on a slab, with a search for lower electronic states, 2 runs (80 to 88 atoms): 193 to 795 s each on 16 vCPUs (AMD EPYC, Intel Xeon).", "optB88-vdW single point on a slab, with a search for lower electronic states, 2 runs (80 to 88 atoms): 49 to 82 s each on 16 vCPUs (AMD EPYC).", "RPBE single point on a slab, with a search for lower electronic states, 2 runs (80 to 88 atoms): 56 to 66 s each on 16 vCPUs (AMD EPYC).", "rev-vdW-DF2 force constants of an adsorbate by finite differences in the DFT code, 2 runs (88 atoms): 627 to 960 s each on 16 vCPUs (AMD EPYC, Intel Xeon)."]}